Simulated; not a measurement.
{"formula": "Zn2SnO4", "space_group": "Imma", "property": "effective masses", "method": {"name": "r²SCAN without spin–orbit coupling or phonons, as the bare bands' conductivity masses, averaged over each edge's carriers at 300 K", "program": "The DFT code and BoltzTraP2 26.3.1"}, "notes": ["A carrier's mass is the harmonic mean over directions.", "The distance to the next band is the least at one k-point, among the states within 0.1 eV of the edge.", "Values are capped at 50 mₑ. A heavier mass is only rough, and the interpolation's noise can make it far too light.", "The remaining notes are on the crystal's structure and ground state.", "The gap of an oxide of Zn, Cd, In or tetravalent Sn in r²SCAN is often half the real one."], "caution": "Some of these results are doubtful; see the notes after them.", "values": {"electron_mass_mₑ": 0.25, "electron_masses_by_direction_mₑ": {"along c": 0.25, "along b": 0.25, "along a": 0.25}, "electron_density_of_states_mass_mₑ": 0.25, "effective_density_of_conduction_states_at_300_K_per_cm3": 3.1e+18, "conduction_bottom_at": "Γ", "distance_to_the_next_conduction_band_eV": 3.32, "hole_mass_mₑ": 2.3, "hole_masses_by_direction_mₑ": {"along a": 0.79, "along b": 15, "along c": "over 50"}, "hole_density_of_states_mass_mₑ": 6.2, "effective_density_of_valence_states_at_300_K_per_cm3": 3.9e+20, "valence_top_at": "Γ", "distance_to_the_next_valence_band_eV": 0.23}, "measured": ["Measured on Zn2SnO4 (Fd-3m): electron mass 0.23 m_e."], "structure": {"cell": {"a": 5.996, "b": 6.236, "c": 8.672}, "sites": [["Zn", "4c", 0.25, 0.25, 0.25], ["Zn", "4e", 0, 0.25, 0.641], ["Sn", "4a", 0, 0, 0], ["O", "8h", 0, 0.0168, 0.2348], ["O", "8i", 0.2332, 0.25, 0.0008]], "relaxed_in": "r²SCAN", "starting_structure": "a calculated one from the Materials Project"}, "ground_state": {"method": "r²SCAN", "program": "dft", "energy_above_hull_meV_per_atom": 19, "magnetic_order": "none"}, "notes_on_the_results": {"notes": ["Holes, whose edge lies at Γ: 0.79 mₑ along a, 15.3 along b and 150 along c, with a harmonic mean of 2.25. Their density-of-states mass, with all bands and valleys, is 6.25 mₑ. At the edge's own wavevector, the next band lies 0.31 eV lower. Among the states within 0.1 eV of the edge, that vertical distance falls to about 0.23 eV.", "The gap of these bands, 1.58 eV, is well under HSE06's with spin–orbit coupling, 2.82, so a light band's mass is probably too light.", "The remaining notes are on the crystal's structure and ground state.", "Learned potentials relaxed some other structures of this formula and put them higher, and DFT didn't calculate them, so one may still be lower."], "on_the_method": {"known_error": "These bands' gap is far from HSE06's, which our tests don't cover, and a light band's mass can then be off by a factor of two or more."}}, "run_times": {"this_property": ["r²SCAN single point with band energies, 2 runs (14 atoms, 4×4×4 k-mesh): 8 s (bands at 86 k-points) and 11 s (bands at 64 k-points) on 4 vCPUs (AMD EPYC).", "r²SCAN single point with band energies, 4 runs (14 atoms, 4×4×4 k-mesh): from 6 s (bands at 249 k-points) to 12 s (bands at 320 k-points) on 16 vCPUs (AMD EPYC), summing to 36 s.", "BoltzTraP2, band interpolation and Boltzmann transport (14 atoms, 5 bands, 634 irreducible k-points): 25 s on 4 vCPUs (Intel Xeon).", "Together these used 13 vCPU-minutes."]}}